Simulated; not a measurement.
{"formula": "TiAg2", "space_group": "P4/nmm", "property": "magnetic ground state among collinear orders", "method": {"name": "r²SCAN", "program": "dft", "known_error": "On metals with no moment on V to Ni or in an f shell in our tests, it told rightly whether a magnet has a net moment or is an antiferromagnet in 4 of 7, gave moments to 7 of 18 that have no magnetic order, and made weak magnets' moments several times too large. Its competing phases and elements may have used one too. Put on one zero, their energies agreed within 0.13 meV per atom in nine of ten, but about one magnetic run in fifty ended in another state."}, "caution": "Some of these results are doubtful; see the notes after them.", "structure": {"origin_choice": 2, "cell": {"a": 2.87, "c": 12.526}, "sites": [["Ti", "2c", 0.25, 0.25, 0.0763], ["Ag", "2c", 0.25, 0.25, 0.4169], ["Ag", "2c", 0.25, 0.25, 0.7517]], "relaxed_in": "r²SCAN", "starting_structure": "a calculated one from the Alexandria database"}, "values": {"magnetic_order": "none", "kind_of_order_is_decided_in_this_method": true, "net_moment_μB_per_formula_unit": 0.0}, "ground_state": {"method": "r²SCAN", "program": "dft", "energy_above_hull_meV_per_atom": 11}, "notes_on_the_results": {"notes": ["Learned potentials relaxed some other structures of this formula and put them higher, and DFT didn't calculate them, so one may still be lower.", "No lower state came from starting with parallel or opposed spins."]}}